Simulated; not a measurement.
{"formula": "RbAm2SbS8", "space_group": "Cm", "property": "orbital make-up of the electronic states", "method": {"name": "r²SCAN+rVV10, with Löwdin's projections of the states", "program": "our DFT code", "known_error": "In our tests on 61 crystals, our DFT code and VASP agreed within 0.05 eV on a centre and 1 point on a share nine times in ten, but another choice of orbitals often changes a share by 10 to 60% of itself, and typically moves a centre by 0.1 eV, or by 0.3 for an early metal's d and 0.7 for a metal's p."}, "notes": ["Our DFT code projects the states on free atoms' orbitals, made orthogonal by Löwdin's method, and our own script averages over energy, so counts and shares are approximate.", "A shell's centre is the mean energy of the middle 80% of its filled states, over all its element's atoms, and its marks are the means around their 10% and 90% points. Its count includes its share of the bonds, so a formally empty shell has one too.", "In reality the 5f states of Am are much changed by spin–orbit coupling and by correlation, which are left out, so their figures are only a rough guide.", "Densities of states are of both spins, and are converged to about 5%, except beside narrow peaks and in dips. Those at the Fermi level are averaged over about 0.1 eV, so beside a steep edge they take in its tail.", "The empty d shell of Rb isn't projected on, though those of Ca, Sr and Ba are. So the other atoms' figures take in part of that weight, and can read up to about a fifth higher than they would beside one of those three.", "The rest of the states lies in shells that aren't named, such as most elements' outer s, or in no orbital, as between the atoms. Most metals' empty p shells aren't projected on, so their neighbours' counts and shares take in part of that weight.", "The d shell of Am is wide enough to take in part of the neighbours' states, so its weight in the filled states and at the Fermi level can be too high.", "These states are calculated without spin–orbit coupling, which would split Rb 4p and Sb 5p.", "The remaining notes are on the crystal's structure and ground state.", "Nearly all the compounds of Am from which the hull is built are copies of like elements' compounds, so a missing competing phase is likelier than usual.", "A partly filled 5f shell has several states in r²SCAN, and a calculation can end in one that is up to 0.1 eV per atom above the lowest, with another gap and another ranking of the magnetic orders. In our tests against measurement, r²SCAN bound trivalent americium too weakly, by about 0.8 eV for each Am atom, and tetravalent by 0.4. So it can make americium divalent where it really isn't.", "The ground state's moments on americium are the spins alone, without the orbital moments that spin–orbit coupling brings. In trivalent americium, the usual kind, the orbital moment cancels the spin, so americium may really have no moment.", "r²SCAN puts the filled 5f levels of americium too high and the empty ones too low, which can close a gap, and then makes its magnetic order unreliable.", "r²SCAN+rVV10 can give a metal moments that are too large, or that the real one lacks, and can choose the wrong order."], "caution": "The crystal's structure or ground state is in some doubt; see the notes after the results.", "values": {"filled_shells": {"Rb 4p": {"electrons_per_atom": 6.0, "centre_eV": -10.3, "lower_mark_eV": -10.8, "upper_mark_eV": -10.2}, "Am 6d": {"electrons_per_atom": 2.2, "centre_eV": null, "lower_mark_eV": null, "upper_mark_eV": -1.2}, "Am 5f": {"electrons_per_atom": 6.3, "centre_eV": -1.29, "lower_mark_eV": -2.1, "upper_mark_eV": -0.6}, "Sb 5s": {"electrons_per_atom": 1.7, "centre_eV": -8.37, "lower_mark_eV": -13.6, "upper_mark_eV": -1.5}, "Sb 5p": {"electrons_per_atom": 2.4, "centre_eV": null, "lower_mark_eV": null, "upper_mark_eV": -1.2}, "S 3p": {"electrons_per_atom": 4.4, "centre_eV": -2.74, "lower_mark_eV": -5.3, "upper_mark_eV": -0.9}}, "states_at_the_fermi_level_per_eV_per_atom": 0.31, "mean_states_per_eV_per_atom_in_ranges_from_the_fermi_level": {"−1.5 to 0 eV": 1.05, "−0.3 to 0 eV": 0.23, "0 to 0.3 eV": 0.57, "0 to 1.5 eV": 0.22}, "shares_at_the_fermi_level_percent": {"Am 5f": 52, "S 3p": 35, "Am 6d": 6, "Sb 5p": 2, "Sb 5s": 1, "the rest": 3}, "states_at_the_fermi_level_per_eV_per_atom_of_its_element": {"Am 6d": 0.11, "Am 5f": 0.96, "Sb 5s": 0.036, "Sb 5p": 0.089, "S 3p": 0.16}}, "structure": {"cell": {"a": 7.959, "b": 11.249, "c": 7.137, "beta": 106.75}, "sites": [["Rb", "2a", 0, 0, 0], ["Am", "4b", 0.1281, 0.2502, 0.5418], ["Sb", "2a", 0.455, 0, 0.8394], ["S", "2a", 0.159, 0, 0.6127], ["S", "2a", 0.6369, 0, 0.6179], ["S", "4b", 0.3053, 0.3553, 0.2894], ["S", "4b", 0.3154, 0.1749, 0.2842], ["S", "4b", 0.4469, 0.2344, 0.8126]], "relaxed_in": "r²SCAN+rVV10", "starting_structure": "a guess, made by putting other elements into another crystal's structure, with its cell estimated from like compounds, by learned potentials and a fit to DFT's volumes"}, "ground_state": {"method": "r²SCAN+rVV10", "program": "our DFT code", "energy_above_hull_meV_per_atom": 58, "magnetic_order": "ferromagnetic", "kind_of_order_is_decided_in_this_method": false}, "notes_on_the_results": {"notes": ["Part of Am 6d lies far down, among the s bands, which pull its lower mark down to −13.3 eV, and can pull its centre too, which comes out at −5.00 eV, so neither is given as a value.", "Part of Sb 5p lies far down, among the s bands, which pull its lower mark down to −12.0 eV, and can pull its centre too, which comes out at −4.34 eV, so neither is given as a value.", "Energies are from the Fermi level, and states are counted down to −12 eV, or −17 for Rb 4p, Am 6d, Sb 5s, Sb 5p and S 3p. A shell may have gaps between its marks, so its centre is a mean and needn't be a level. Weight in a distant band can pull a mark far out, and the centre too.", "Within 1.5 eV of the Fermi level the density of states, per eV and atom and averaged over about 0.1 eV, is highest (1.82) at the lower end of that range. Within 1.5 eV of the Fermi level it is lowest (0.000) at +1.35 eV.", "The remaining notes are on the crystal's structure and ground state.", "One compound that might be among its lowest competing phases, Am₆Sb₆S₁₇ (structure by analogy, space group P2_12_12_1, with 116 atoms in its primitive cell), went uncalculated, so the energy above the hull may be too low.", "The magnetic order is undecided, since the lowest states are too close to rank with confidence."]}, "run_times": {"this_property": ["Our DFT code, r²SCAN+rVV10 single point with density of states (12 atoms, 180 k-points, 1,210-point k-mesh for the density of states, spin-polarised): 6.5 min on 16 vCPUs (Intel Xeon)."]}}